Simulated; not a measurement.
{"formula": "C12H8Ca2O6", "space_group": "P2_1/c", "property": "surface energy and band edges", "of": {"face": "(0 1 0)", "termination": "H, with HO2 at 0.51 Å beneath it as cut"}, "method": {"name": "r²SCAN+rVV10 on a slab, with HSE06 for the band edges that are marked so", "program": "dft", "known_error": "In our tests on ten faces, ionisation energies were on average 0.4 eV off in HSE06 and 0.8 in r²SCAN, and up to 1.1 and 1.7 too low (MgO), and seven faces' affinities 0.3 and 0.4 eV off on average, and up to 0.9 and 1.2; the surface energy is untested."}, "notes": ["The band edges are the crystal's own, and leave out the face's states in the gap.", "The cut breaks 8.3 Ca–O (2.36 to 2.90 Å) bonds per nm², for the two new faces together.", "The slab is bare and stoichiometric. A learned potential (PET-OMat) chose its cut and starting positions, from which r²SCAN+rVV10 relaxed it, with its middle held. A reconstruction may have been missed.", "The remaining notes are on the crystal's structure and ground state.", "The gap in r²SCAN+rVV10 is typically 20 to 30% too narrow, by our tests."], "caution": "Some of these results are doubtful; see the notes after them.", "values": {"surface_energy_J_per_m2": 0.36, "ionisation_energy_eV": 5.93, "electron_affinity_eV": 3.12, "ionisation_energy_hse06_eV": 6.25, "electron_affinity_hse06_eV": 2.79, "gap_at_face_eV": 2.67, "filled_surface_states_above_valence_top_eV": 0.14, "tensile_surface_stress_averaged_over_directions_N_per_m": 0.3, "outer_atoms_move_out_from_slab_middle_A": {"H": 0.17}}, "structure": {"cell": {"a": 12.527, "b": 7.66, "c": 5.79, "beta": 95.12}, "sites": [["Ca", "4e", 0.0484, 0.1211, 0.2795], ["H", "4e", 0.1203, 0.725, 0.9843], ["H", "4e", 0.2465, 0.5963, 0.7153], ["H", "4e", 0.3733, 0.1429, 0.6287], ["H", "4e", 0.4294, 0.6559, 0.892], ["C", "4e", 0.1894, 0.0717, 0.8084], ["C", "4e", 0.2998, 0.0264, 0.9089], ["C", "4e", 0.3156, 0.5589, 0.6261], ["C", "4e", 0.3866, 0.0757, 0.7937], ["C", "4e", 0.4172, 0.5917, 0.7247], ["C", "4e", 0.4921, 0.0423, 0.8896], ["O", "4e", 0.0582, 0.6626, 0.9184], ["O", "4e", 0.1106, 0.027, 0.9192], ["O", "4e", 0.1784, 0.1581, 0.6227]], "relaxed_in": "r²SCAN+rVV10", "starting_structure": "a measured one from the Crystallography Open Database", "slab": {"atoms": 168, "thickness_A": 23.0, "surface_cell": {"a": 5.79, "b": 12.53, "gamma": 84.9}}}, "ground_state": {"method": "r²SCAN+rVV10", "program": "dft", "energy_above_hull_meV_per_atom": 125, "magnetic_order": "none"}, "notes_on_the_results": {"notes": ["Relaxing moves H atoms by up to 1.1 Å, so the values are of a face that has rearranged, and may no longer end as it was cut."]}, "run_times": {"this_property": ["The learned potential PET-OMat, first guess at the structure, which DFT may not use (56 atoms): 19 s on 4 vCPUs (AMD EPYC).", "The learned potential PET-OMat, screening and relaxations of candidate slabs, 5 runs: from 9 s (at most 128 atoms) to 16 min (at most 200 atoms, 7 faces) on 16 vCPUs, summing to 46 min.", "r²SCAN+rVV10 relaxation in a fixed cell, 8 runs (cell with vacuum): from 92 s (168 atoms, 6 k-points, 7 steps) to 4.7 min (280 atoms, 4 k-points, 12 steps) on 16 vCPUs (Intel Xeon), summing to 23 min.", "r²SCAN+rVV10 single point, 16 runs: from 8 s (56 atoms, 32 k-points) to 4.0 min (280 atoms, 6 k-points, cell with vacuum) on 16 vCPUs, summing to 19 min.", "r²SCAN+rVV10 single point with band energies, 6 runs: from 6 s (56 atoms, 18 k-points, bands at 1 k-point) to 13 min (280 atoms, 6 k-points, bands at 14 k-points, cell with vacuum) on 16 vCPUs, summing to 25 min.", "HSE06 single point with band energies (56 atoms, 16 k-points, bands at 3 k-points): 39 s on 32 vCPUs (Intel Xeon).", "HSE06 single point, 4 runs (cell with vacuum): from 40 s (112 atoms, 2 k-points) to 3.0 min (168 atoms, 2 k-points) on 16 vCPUs, summing to 7.6 min.", "Together these used 32 vCPU-hours.", "These runs were for 4 cuts of its faces together."]}}